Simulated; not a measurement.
{"formula": "BaMo2O2(P2O7)2", "space_group": "P2_1/c", "property": "orbital make-up of the electronic states", "method": {"name": "r²SCAN+U (U = 2.7 eV on Mo), with Löwdin's projections of the states", "program": "our DFT code", "known_error": "In our tests on eleven compounds of Cr to Ni, VASP's U, which acts on other orbitals than our DFT code's, gave the d states 1 to 9 points more of the valence edge, in one made the lowest empty state another band's, and moved the d states' centre up by up to 0.4 eV and the anion's p down by up to 0.6 in the five where those were compared, while another choice of orbitals often changes a share by 10 to 60% of itself."}, "notes": ["Our DFT code projects the states on free atoms' orbitals, made orthogonal by Löwdin's method, and our own script averages over energy, so counts and shares are approximate.", "A shell's centre is the mean energy of the middle 80% of its filled states, over all its element's atoms, and its marks are the means around their 10% and 90% points. Its count includes its share of the bonds, so a formally empty shell has one too.", "What a shell has below the lowest energy that is counted, as in the 2s bands of N, O and F, is left out, so its count can be short.", "Energies are from the valence-band top, and states are counted down to −12 eV, or −17 for Ba 5p. A shell may have gaps between its marks, so its centre is a mean and needn't be a level. Weight in a distant band can pull a mark far out, and the centre too.", "The U lowers the filled states of the shell that it acts on and raises the empty ones, so these figures depend on its size.", "The shares of the highest filled and the lowest empty state are means over any states that are degenerate with them. Those within 0.3 eV can differ, since a flatter band nearby can outweigh that state.", "The rest of the states lies in shells that aren't named, such as most elements' outer s, or in no orbital, as between the atoms. Most metals' empty p shells aren't projected on, so their neighbours' counts and shares take in part of that weight.", "The empty d shell of Ba is projected on for the shares, and not for the counts.", "The d shell of Ba is wide enough to take in part of the neighbours' states, so its weight in the filled states can be too high.", "These states are calculated without spin–orbit coupling, which would split Ba 5p.", "The remaining notes are on the crystal's structure and ground state.", "A real form can lie above another if it is made at high pressure or temperature. DFT can also misrank two forms, as r²SCAN puts rutile above anatase, and hcp Co above bcc.", "The gap in r²SCAN+U may be too narrow, but a U on Mo or W can also open a gap in a crystal that is really a metal.", "r²SCAN+U can choose the wrong magnetic order, or give one to a crystal that really has none.", "A U can give moments to a compound with one d electron that really has none, as it does the metal SrVO₃, and VO₂, whose ions really pair."], "caution": "The crystal's structure or ground state is in some doubt; see the notes after the results.", "structure": {"cell": {"a": 6.482, "b": 12.419, "c": 9.184, "beta": 123.85}, "sites": [["Ba", "2a", 0, 0, 0], ["Mo", "4e", 0.4601, 0.1895, 0.6601], ["P", "4e", 0.1238, 0.6931, 0.9338], ["P", "4e", 0.3447, 0.5556, 0.2499], ["O", "4e", 0.1547, 0.211, 0.6627], ["O", "4e", 0.1802, 0.5297, 0.3086], ["O", "4e", 0.1824, 0.5863, 0.0459], ["O", "4e", 0.1884, 0.6719, 0.8001], ["O", "4e", 0.2753, 0.7165, 0.5594], ["O", "4e", 0.326, 0.1542, 0.4516], ["O", "4e", 0.4664, 0.1474, 0.1517], ["O", "4e", 0.4938, 0.5387, 0.7419]], "relaxed_in": "r²SCAN+U (U = 2.7 eV on Mo)", "starting_structure": "a measured one from the Crystallography Open Database"}, "values": {"filled_shells": {"Ba 5p": {"electrons_per_atom": 6.0, "centre_eV": -10.78, "lower_mark_eV": -11.1, "upper_mark_eV": -9.3}, "Mo 4d": {"electrons_per_atom": 3.5, "centre_eV": -4.31, "lower_mark_eV": -7.4, "upper_mark_eV": -0.6}, "P 3p": {"electrons_per_atom": 1.1, "centre_eV": -6.09, "lower_mark_eV": -9.7, "upper_mark_eV": -2.7}, "O 2p": {"electrons_per_atom": 5.0, "centre_eV": -3.66, "lower_mark_eV": -7.5, "upper_mark_eV": -1.4}}, "shares_within_0.3_eV_of_the_valence_band_top_percent": {"O 2p": 50, "Mo 4d": 45, "P 3p": 1, "Ba 5d": 1, "the rest": 3}, "shares_within_0.3_eV_of_the_conduction_band_bottom_percent": {"Mo 4d": 59, "O 2p": 34, "P 3p": 1, "the rest": 5}, "shares_of_the_highest_filled_state_percent": {"O 2p": 50, "Mo 4d": 45, "Ba 5d": 1, "P 3p": 1, "the rest": 3}, "shares_of_the_lowest_empty_state_percent": {"Mo 4d": 59, "O 2p": 33, "P 3p": 2, "the rest": 6}}, "ground_state": {"method": "r²SCAN+U", "program": "our DFT code", "energy_above_hull_meV_per_atom": 6, "magnetic_order": "antiferromagnetic", "kind_of_order_is_decided_in_this_method": false}, "notes_on_the_results": {"notes": ["The highest energy at which Ba 5p holds most of the states is −10.47 eV, with no empty range between that and the next filled states.", "The remaining notes are on the crystal's structure and ground state.", "The crystal lies 6 meV per atom above another structure of this formula, one from the Materials Project in space group P2_1/c too but with its atoms arranged differently.", "The magnetic order is undecided, since the lowest states are too close to rank with confidence.", "The gap depends on the order: in r²SCAN+U and on the same k-points, another state, with a net moment of 1.0 μB per formula unit, has a gap that is 0.06 eV narrower.", "The electrons with a U may settle in several states, and this is the lowest that a search found in this cell."]}, "run_times": {"this_property": ["Our DFT code, r²SCAN+U single point with density of states, 2 runs (46 atoms, 48 k-points, 360-point k-mesh for the density of states, spin-polarised): 10 to 12 min each on 16 vCPUs (AMD EPYC).", "Of these, the runs added for the analysis of the shells (methods run: r²SCAN+U) used 2.7 vCPU-hours.", "Of these, the runs added for the analysis of the band edges (methods run: r²SCAN+U) used 3.2 vCPU-hours.", "A calculation may also rest on runs that weren't added for it."]}}